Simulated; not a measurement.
{"formula": "Y5Sc3", "space_group": "P4mm", "property": "magnetic ground state among collinear orders", "method": {"name": "r²SCAN", "program": "dft", "known_error": "On metals with no moment on V to Ni or in an f shell in our tests, it told rightly whether a magnet has a net moment or is an antiferromagnet in 4 of 7, gave moments to 7 of 18 that have no magnetic order, and made weak magnets' moments several times too large. Its competing phases and elements may have used any of our builds. Put on one zero, their energies agreed within 0.13 meV per atom in nine of ten, but about one magnetic run in fifty ended in another state."}, "notes": ["The moments are spins alone, and a site's is that within a sphere whose radius is about 0.4 of its atom's shortest bond.", "A label such as Y1 counts that element's sites, in the structure's order.", "r²SCAN can give a metal moments that are too large, or that the real one lacks, and can choose the wrong order."], "caution": "Some of these results are doubtful; see the notes after them.", "values": {"magnetic_order": "antiferromagnetic", "kind_of_order_is_decided_in_this_method": true, "net_moment_μB_per_formula_unit": 0.0, "site_moments_μB": {"Y1": [0.13, -0.13], "Y2": [0.1, -0.1], "Y3": [0.14, -0.14], "Sc1": [0.2, -0.2], "Sc2": [0.67, -0.67]}, "list_of_orders": [{"order": "the ground state's order", "energy_meV_per_magnetic_atom": -16.8}, {"order": "spins opposed in all of the Sc2–Y4 pairs at 4.52 Å (0.2 μB on only half of the Y and 0.3 μB on only half of the Sc)", "energy_meV_per_magnetic_atom": -9.7}, {"order": "spins opposed in all of the Sc2–Y4 pairs at 4.52 Å and all at 4.81 Å (0.6 μB on Y)", "energy_meV_per_magnetic_atom": 0}, {"order": "spins opposed in all of the Sc2–Y4 pairs at 4.52 Å and all at 4.81 Å (0.2 μB on Y and 0.2 μB on Sc)", "energy_meV_per_magnetic_atom": 45}]}, "structure": {"cell": {"a": 5.133, "c": 9.168}, "sites": [["Y", "1a", 0, 0, 0.0001], ["Y", "1a", 0, 0, 0.4779], ["Y", "1b", 0.5, 0.5, -0.0026], ["Y", "2c", 0.5, 0, 0.7332], ["Sc", "1b", 0.5, 0.5, 0.483], ["Sc", "2c", 0.5, 0, 0.247]], "relaxed_in": "r²SCAN", "starting_structure": "a calculated one from the Alexandria database"}, "ground_state": {"method": "r²SCAN", "program": "dft", "energy_above_hull_meV_per_atom": 81}, "notes_on_the_results": {"notes": ["By their coarse meshes of k-points, the list's energies can be several meV off.", "Spins are parallel out to 8.12 Å, and opposed in all of the Sc2–Sc2 pairs at 9.17 Å and in all at 9.86 Å. That leaves out the Sc atoms with smaller moments. The spins form alternating (001) layers, 9.2 Å apart.", "This is the lowest state found from 15 collinear starts. The list's distances and energies, per magnetic atom, are from rougher runs with fewer k-points, on the structure relaxed from parallel spins. With the two compared states relaxed and with the full k-points, this state lies 35 meV per magnetic atom below the state that parallel spins led to. Some spins of a parallel start turned over by themselves, so there is no relaxed parallel state to compare with. The list leaves out the state without moments, which lies at +119. The atoms that count as magnetic here are 2/3 of the Sc.", "This order ends lower than in the list, after a relaxation that strains the crystal by up to 1.8% and shifts atoms by up to 0.07 Å."]}}